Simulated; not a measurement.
{"reaction": "ZrMe4 + HF → ZrMe3F + CH4", "what": "Exchange of Me in tetramethylzirconium with HF, in the gas", "ligands": {"Me": "methyl"}, "about": "Each species is calculated as one uncharged molecule in vacuum, in its lowest form found, whatever its form in a real solid, liquid or vapour. Molecules are chosen to fill series, and some have never been made.", "series": ["Exchange of Me in MMe4 with HF, in the gas", "Exchange of X in ZrX4 with HF, in the gas", "Exchange of Me in ZrMe4 with a co-reactant, in the gas"], "method": {"program": "The DFT code, in Gaussian basis sets, with all electrons and scalar relativity (X2C).", "structures": "Shapes, conformers and spins were searched with the learned potential OrbMol-v2. The lowest few of each spin were then relaxed in PBE0-D3(BJ), which also gave the harmonic vibrations. That used x2c-TZVPPall on C and H, and the energies' basis on other atoms.", "energies": "Single points on those structures, each with a search for lower electronic states, in x2c-TZVPPall (quadruple zeta from K on) with added diffuse functions, and with no counterpoise correction. Open shells are unrestricted, and so is a singlet where that lowers it. Each species has the spin that is lowest in ωB97M-V, which is the main method. ωB97M(2) is a double hybrid.", "CCSD(T)": "On restricted Hartree–Fock orbitals, in x2c-TZVPPall, plus MP2's change on going to x2c-QZVPPall with added diffuse functions. Hf to Hg instead have cc-pwCVTZ-PP and cc-pwCVQZ-PP, with core potentials. The valence is correlated, with any shells just under it, and the rest is frozen. It isn't extrapolated to a complete basis.", "thermal_terms": "An ideal gas at 1 bar, of rigid rotors with PBE0-D3(BJ)'s unscaled harmonic vibrations. The entropy of modes under about 100 cm⁻¹ is damped by Grimme's formula. Only one conformer counts, so entropies and free energies of floppy molecules are rough. All the methods share these terms, and the spin–orbit shift.", "charges_and_bond_orders": "Intrinsic charges and spin populations come from the DFT code's own form of intrinsic atomic orbitals, and bond orders are Wiberg–Mayer indices in similar orbitals.", "spin_orbit_coupling": "Its shift is that of self-consistent two-component PBE0, in a triple-zeta basis with spin–orbit core potentials on heavy atoms. A light degenerate radical has its first-order lowering instead, and a free F, Cl or Br atom has its hydride's shift plus that lowering (an atom's from the DFT code's built-in PBE atom)."}, "check_against_measurements": "This reaction counts as unchecked, as the check had too few cases like it. On 30 measured exchange enthalpies (nearly all the mean, per ligand, of replacing all of a centre's halides, methyls or hydrides with HF or water), ωB97M-V is off by a mean of 5 kJ/mol (11%), and passes the marks that were set beforehand.", "check_of_the_search": "Of 139 random reactions that were searched again, with 2.5 times the effort and other random starts, 0 of 263 species and 2 of 32 saddles came out over 4 kJ/mol lower. The largest fall in a barrier was 41 kJ/mol (13%). The reaction enthalpies moved by a mean of 0.1 kJ/mol (0.04%). That leaves out 1 whose repeat hadn't ended.", "products_less_reactants": {"enthalpy_at_298_K_kJ_per_mol": {"ωB97M-V": -238.8, "PBE0-D3(BJ)": -230.9, "r²SCAN-D4": -241.6, "ωB97M(2)": -241.7, "CCSD(T)": -233.5}, "agreement": "The 5 values agree on its sign. They span 11 kJ/mol, or 4% of ωB97M-V's.", "its_parts_kJ_per_mol": {"ωB97M-V electronic energy": -246.3, "spin–orbit shift": 0.0, "PBE0-D3(BJ) zero-point energy": 10.2, "heating to 298 K": -2.8}, "PBE0-D3(BJ)_entropy_at_298_K_J_per_mol_K": 2, "ωB97M-V_Gibbs_energy_at_1_bar_kJ_per_mol": {"298 K": -240, "500 K": -240, "700 K": -239}, "D3(BJ)_dispersion's_part_of_PBE0's_value_kJ_per_mol": 4.6}, "barrier": {"path": "One step, in the reactant's spin, in which one molecule of the co-reactant binds to the centre, and passes a hydrogen to the leaving ligand's donor atom. No other mechanism was searched, and one may be faster. Any complex of the two reactants isn't calculated here. Where a Lewis acid meets a base such as NH3 or H2O, the barrier from their complex can be higher by 100 kJ/mol or more.", "no_result": "In 48 tries the learned potential OrbMol-v2 found no saddle point that joins these reactants and products. That doesn't show that there is none."}, "species": [{"species": "ZrMe4", "name": "tetramethylzirconium", "formula": "C4H12Zr", "spin": "singlet", "starts_relaxed": {"by the learned potential": 16, "by DFT, until clearly higher": 1}, "in_PBE0-D3(BJ)": {"bonds_to_the_centre": [{"ligand": "Me", "count": 4, "distances_Å": {"Zr–C": 2.215}, "bond_order": 0.9, "relaxed_force_constant_N_per_m": 182, "ligand's_intrinsic_charge_e": -0.38}], "angles_degrees": {"C–Zr–C": [109, 110]}, "centre's_charge_e": {"intrinsic": 1.52, "Bader": 2.23}, "dipole_moment_D": 0.0, "highest_filled_level_eV": -7.39, "orbital_gap_eV": 6.67, "zero_point_energy_kJ_per_mol": 353.5, "entropy_at_298_K_J_per_mol_K": 427, "strongest_harmonic_infrared_bands_[cm⁻¹,km/mol]": [[437, 32], [543, 327], [1153, 90], [1418, 30], [3094, 78]], "atoms_Å": "Zr 0.000 0.000 0.000; C -0.042 -1.088 1.929; H -1.031 -1.522 2.122; H 0.687 -1.906 1.937; H 0.197 -0.423 2.767; C 1.461 -0.966 -1.355; H 2.272 -0.277 -1.620; H 0.986 -1.292 -2.288; H 1.915 -1.848 -0.888; C -2.013 -0.048 -0.923; H -2.736 -0.559 -0.276; H -2.389 0.966 -1.104; H -1.999 -0.573 -1.885; C 0.600 2.103 0.349; H -0.186 2.799 0.034; H 0.802 2.290 1.411; H 1.509 2.354 -0.210"}}, {"species": "HF", "name": "hydrogen fluoride", "formula": "HF", "smiles": "F", "spin": "singlet"}, {"species": "ZrMe3F", "name": "fluorotrimethylzirconium", "formula": "C3H9FZr", "spin": "singlet", "starts_relaxed": {"by the learned potential": 16, "by DFT, until clearly higher": 1}, "in_PBE0-D3(BJ)": {"bonds_to_the_centre": [{"ligand": "Me", "count": 3, "distances_Å": {"Zr–C": 2.213}, "bond_order": 0.89, "relaxed_force_constant_N_per_m": 186, "ligand's_intrinsic_charge_e": -0.38}, {"ligand": "F", "count": 1, "distances_Å": {"Zr–F": 1.9}, "bond_order": 0.87, "relaxed_force_constant_N_per_m": 378, "ligand's_intrinsic_charge_e": -0.49}], "angles_degrees": {"C–Zr–C": [108, 109], "C–Zr–F": [110]}, "centre's_charge_e": {"intrinsic": 1.64, "Bader": 2.36}, "dipole_moment_D": 1.3, "highest_filled_level_eV": -7.65, "orbital_gap_eV": 6.71, "zero_point_energy_kJ_per_mol": 271.0, "entropy_at_298_K_J_per_mol_K": 417, "strongest_harmonic_infrared_bands_[cm⁻¹,km/mol]": [[535, 232], [667, 177], [1162, 63], [1415, 24], [3089, 28]], "atoms_Å": "Zr 0.000 0.000 0.000; C 0.855 -0.716 -1.912; H 0.496 -0.105 -2.749; H 0.545 -1.750 -2.103; H 1.950 -0.689 -1.927; C -0.736 -1.753 1.135; H -0.617 -1.638 2.217; H -1.801 -1.919 0.933; H -0.200 -2.662 0.836; C -1.722 1.319 -0.440; H -1.511 2.374 -0.243; H -2.587 1.033 0.172; H -2.020 1.228 -1.492; F 1.312 0.935 1.006"}}, {"species": "CH4", "name": "methane", "formula": "CH4", "smiles": "C", "spin": "singlet"}], "run_times": ["search over shapes, conformers and spins, with the learned potential OrbMol-v2, 4 runs (2 to 17 atoms): 10 to 52 s each on 4 vCPUs (AMD EPYC).", "PBE0-D3(BJ) relaxations and vibrations, in the DFT code (17 atoms): 177 s on 8 vCPUs (AMD EPYC).", "single points in four functionals, with PBE0's charges and bond orders, in the DFT code (17 atoms): 110 s on 8 vCPUs (AMD EPYC).", "PBE0-D3(BJ) relaxations and vibrations, in the DFT code, 3 runs (2 to 14 atoms): 4 to 355 s each on 4 vCPUs (AMD EPYC).", "single points in four functionals, with PBE0's charges and bond orders, in the DFT code, 3 runs (2 to 14 atoms): 9 to 134 s each on 4 vCPUs (AMD EPYC).", "PBE0 single points without and with spin–orbit coupling, in the DFT code, 4 runs (2 to 17 atoms): 3 to 15 s each on 4 vCPUs (AMD EPYC).", "CCSD(T) in a triple-zeta basis, and MP2 in a quadruple-zeta one, in the DFT code, 2 runs (14 to 17 atoms): 82 to 145 s each on 16 vCPUs (AMD EPYC).", "CCSD(T) in a triple-zeta basis, and MP2 in a quadruple-zeta one, in the DFT code, 2 runs (2 to 5 atoms): 3 to 5 s each on 4 vCPUs (AMD EPYC).", "search for the saddle point, with the learned potential OrbMol-v2 (19 atoms): 825 s on 4 vCPUs (AMD EPYC)."]}